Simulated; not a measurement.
{"formula": "Na2CeMgSe4", "space_group": "P2/m", "property": "refractive index and optical absorption", "method": {"name": "r²SCAN+rVV10 by independent particles, moved to HSE06's gap, without excitons, local fields, phonons or spin–orbit coupling", "program": "dft", "known_error": "In our tests on 54 crystals with direct gaps over 1.2 eV, it missed the refractive index measured below the gap by 3% on average, while Abbe numbers were about a quarter too high, and absorption near the edge was often only half the measured."}, "notes": ["r²SCAN+rVV10 misplaces the f levels of Ce, so the transitions from or to them are unreliable.", "The onsets share the error of HSE06's gap. In our three tests on gaps that end in an empty f level, HSE06 without spin–orbit coupling lay 0 to 1.1 eV above the measured optical gap.", "The remaining notes are on the crystal's structure and ground state.", "r²SCAN leaves the 4f electron of trivalent Ce at the Fermi level, which can make an insulator a metal. A partly filled 4f shell has several states in r²SCAN, and a calculation can end in one that is up to 0.1 eV per atom above the lowest."], "caution": "Some of these results are doubtful; see the notes after them.", "structure": {"cell": {"a": 6.927, "b": 4.12, "c": 7.241, "beta": 108.98}, "sites": [["Na", "1a", 0, 0, 0], ["Na", "1e", 0.5, 0.5, 0], ["Ce", "1f", 0, 0.5, 0.5], ["Mg", "1g", 0.5, 0, 0.5], ["Se", "2m", 0.2494, 0, 0.7334], ["Se", "2n", 0.2643, 0.5, 0.277]], "relaxed_in": "r²SCAN+rVV10", "starting_structure": "a calculated one from the Alexandria database"}, "values": {"refractive_index_at_long_wavelengths": 2.5, "electronic_permittivity": 6.26, "refractive_index_at_589_nm": 3.16, "refractive_index_at_589_nm_by_polarisation": {"at 31° from c": 2.7, "along b": 3.35, "at 12° from a": 3.39}, "birefringence_at_long_wavelengths": 0.261, "birefringence_at_589_nm": 0.686, "abbe_number": null, "onset_of_direct_absorption_at_1_per_μm_eV": 2.0, "onset_above_band_gap_eV": 0.15, "onset_of_direct_absorption_at_10_per_μm_eV": 2.41, "direct_absorption_at_589_nm_per_μm": 4.9, "efficiency_of_an_ideal_solar_cell_0.5_μm_thick_by_direct_absorption_percent": 21.3}, "ground_state": {"method": "r²SCAN+rVV10", "program": "dft", "energy_above_hull_meV_per_atom": 16, "magnetic_order": "none"}, "notes_on_the_results": {"notes": ["Every transition is moved up by 0.83 eV, which makes the least direct gap 1.89 eV, as in HSE06. The band gap in HSE06 is 1.85 eV, and without phonons nothing is absorbed between the two.", "The transition across r²SCAN+rVV10's least direct gap, at Γ, is forbidden or nearly so: its Kane energy 2|p|²/m is under 0.01 eV. The first transition at that point whose mean Kane energy is 1 eV or more lies 2.49 eV higher.", "Some polarisation reaches 1 per μm at 1.96 eV, and at 2.05 eV all of them do, a spread of 0.09 eV. The first polarisation lies at 49° from a and the last at 26° from c, 86° apart.", "Up to 9 eV, the mean ε₂, smoothed by 0.1 eV, has peaks of 5.9 at 2.7 eV, 5.2 at 4.9 eV, 4.5 at 5.6 eV and 8.6 at 7.7 eV.", "Light of 589 nm lies above the direct gap, so the index there is the real part of a complex one, which we haven't tested and which can change fast with the wavelength. The mean index rises by 0.3421 from 656 to 486 nm, for an Abbe number of 6.3, which doesn't count, since the crystal absorbs at or near those wavelengths.", "Sunlight (AM1.5G) offers 18.3 mA/cm² above the band gap of 1.85 eV, of which a film 500 nm thick on a mirror, with no reflection at its front, absorbs 15.0. With only the radiative loss of a perfect absorber with that gap, a film's efficiency would be 21.3%.", "Spin–orbit coupling, which is left out, narrows the least direct gap by 0.12 eV, and may move the onsets by as much.", "The remaining notes are on the crystal's structure and ground state.", "At its size, the gap in r²SCAN+rVV10 is typically 20 to 40% too narrow, by our tests, and can be under half the real one.", "Its Ce comes out tetravalent, with no moment, which is doubtful in a compound without N, O, F or Cl: in our tests Ce was trivalent in all 30 such compounds that had a gap and a measured structure, though most of their formulas ask for that. So the real crystal, if it exists, may have moments on Ce, and then a narrower gap or none, whatever the method's usual error."]}, "run_times": {"this_property": ["HSE06 single point with band energies (8 atoms, 80 k-points, bands at 8 k-points): 4.2 min on 16 vCPUs (Intel Xeon).", "r²SCAN+rVV10 single point with independent-particle optics (8 atoms, 96 k-points, 48-point k-mesh for the optics, 101 bands, k·p interpolation between the k-points): 73 s on 4 vCPUs (Intel Xeon).", "r²SCAN+rVV10 single point with independent-particle optics (8 atoms, 96 k-points, 1 k-point for the optics, 25 empty bands): 59 s on 4 vCPUs (Intel Xeon).", "Together these used 75 vCPU-minutes."]}}